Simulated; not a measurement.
{"formula": "CaMg3Ag", "space_group": "Cmmm", "property": "electric field gradients and quadrupole couplings", "method": {"name": "r²SCAN", "program": "dft", "known_error": "In our tests on 74 crystals, 83 quadrupole couplings of various elements lay typically 10% from the measured ones, and within 25% four times in five, though small ones can be far off."}, "notes": ["The gradients are for atoms at rest. Vzz is the tensor's principal value of largest size. A coupling is the size of eQVzz/h, for the isotope's tabulated quadrupole moment Q (Stone, IAEA, INDC(NDS)-0833, 2021). A site's number counts its element's sites in the structure's order."], "caution": "Some of these results are doubtful; see the notes after them.", "structure": {"cell": {"a": 8.706, "b": 12.684, "c": 4.439}, "sites": [["Ca", "4i", 0, 0.2872, 0], ["Mg", "2a", 0, 0, 0], ["Mg", "2c", 0.5, 0, 0.5], ["Mg", "8q", 0.1924, 0.1258, 0.5], ["Ag", "4g", 0.3124, 0, 0]], "relaxed_in": "r²SCAN", "starting_structure": "a calculated one from the Alexandria database"}, "values": {"sites": {"Ca": {"Vzz_1e21_V_per_m2": -1.03, "asymmetry": 0.63, "isotope": "43Ca", "quadrupole_coupling_size_MHz": 1.02, "highest_NQR_line_MHz": 0.209}, "Mg1": {"Vzz_1e21_V_per_m2": -1.51, "asymmetry": 0.13, "Vzz_axis": "along a (towards a neighbouring Ag)", "isotope": "25Mg", "quadrupole_coupling_size_MHz": 7.26, "highest_NQR_line_MHz": 2.17}, "Mg2": {"Vzz_1e21_V_per_m2": 2.14, "asymmetry": 0.29, "Vzz_axis": "along b", "isotope": "25Mg", "quadrupole_coupling_size_MHz": 10.3, "highest_NQR_line_MHz": 3.04}, "Mg3": {"Vzz_1e21_V_per_m2": -0.32, "asymmetry": 0.87, "Vzz_axis": "at 50° to its shortest bond (to Ag)", "isotope": "25Mg", "quadrupole_coupling_size_MHz": 1.56, "highest_NQR_line_MHz": 0.422}, "Ag": {"Vzz_1e21_V_per_m2": 3.35, "asymmetry": 0.62}}}, "ground_state": {"method": "r²SCAN", "program": "dft", "energy_above_hull_meV_per_atom": 12, "magnetic_order": "none"}, "notes_on_the_results": {"notes": ["At Ca and Ag, a coarser mesh of k-points may change the gradient by up to a quarter, or by 0.04 × 10²¹ V/m² where it is small.", "Where the asymmetry is near 1, Vzz's sign and axis say little."]}, "run_times": {"this_property": ["r²SCAN single point with electric field gradients, 2 runs (10 atoms): 15 s (768 k-points) and 22 s (1,792 k-points) on 16 vCPUs (AMD EPYC)."]}}